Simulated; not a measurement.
{"material": "amorphous SiO₂/largely crystalline HfO₂ with an oxide layer of 75% Al and 25% Sr", "family": "dipole layers between amorphous silica and largely crystalline hafnia", "design": {"dopant": "Al", "codopant": "Sr", "share": 25}, "added_cations_1e14_per_cm2": {"Al": 5.44, "Sr": 1.81}, "method": "Learned potentials made this structure. NEP89 quenched the two films, and PET-MAD relaxed them, and then, with every mass set to 25 u, melted the middle of the stack at 5000 K, held it at 3200 K for 4.5 ps, cooled it to 1400 K in 9 ps and then to 100 K, and relaxed it. r²SCAN at 500 eV (PAW, Γ point, dipole correction) then relaxed it for up to 12 steps, towards 0.12 eV/Å. Atoms tagged 0 stayed where the potentials put them, and those tagged 2 moved as one body. The undoped stacks' and crystalline oxides' values were calculated beforehand in the DFT code, with the same PAW files. A threshold shift is the vacuum step of a blank, which is the same stack with a layer of HfO₂, less this stack's.", "check_against_measurements": "This method missed its check: for six elements, differences between mean shifts were 0.32 V off, where 0.25 was allowed and predicting no change gives 0.44. That supports a large change's direction, and not its size. The other quantities are unchecked. Measured with Al alone, in other stacks: +40 mV for each 10¹⁴/cm² (Suarez-Segovia et al., IEEE Electron Device Letters), and +0.12 V for 0.56 nm of its oxide (Zheng et al., IEEE Transactions on Electron Devices, 2022). Measured with Sr alone, in other stacks: the most negative of five caps of unknown dose (Kirsch et al., Applied Physics Letters, 2008), whose shifts were 0.25 to 0.6 V in size (Sivasubramani et al., VLSI Symposium 2007).", "limits": "There is no silicon channel, gate metal or fixed charge, and the layer was put at the interface by hand. The potentials have no explicit long-range electrostatics. PET-MAD's energies favour large dipoles more than r²SCAN's do, so it probably exaggerates differences between layers. The slab's free faces can set its gap. The melt's height is fixed by an assumed volume for each oxide, which the added thickness mostly repeats.", "note": "This is one small glass. Its step scatters from glass to glass by 0.6 to 1.2 V, depending on the layer, so only the mean of many is a prediction. A state's shares are as the DFT code divides it among the atoms, and another division would give other shares.", "zero_of_the_shifts": "The blank only adds HfO₂ to HfO₂, which should shift nothing, yet its vacuum step lies 0.26 ± 0.05 V from that of the stack with no layer, for an unknown cause. So the zero of these shifts is unsure by about that much, and those from the blank were mostly more negative than the measured ones. This layer's mean shift is negative from the blank and positive from the stack with no layer, so the calculation doesn't show which way it moves a threshold.", "threshold_shift_of_all_cells_V": {"mean": -0.218, "standard_error": 0.081, "cells": 128, "mean_from_the_stack_with_no_layer": 0.046}, "r2SCAN": {"vacuum_step_hafnia_less_silica_eV": -0.307, "slab_gap_eV": 3.771, "highest_filled_state_shares": {"Si": 0.0, "O": 0.96, "Hf": 0.04, "Al": 0.0, "Sr": 0.0}, "lowest_empty_state_shares": {"Si": 0.22, "O": 0.57, "Hf": 0.14, "Al": 0.04, "Sr": 0.02}, "threshold_shift_V": -1.166, "largest_force_left_eV_per_angstrom": 0.105, "dopants": {"Al": {"effective_coordination_number": 4.08, "oxygen_bond_angstrom": 1.792, "share_of_its_oxygens_on_Si": 0.38, "share_of_its_oxygens_on_Hf": 0.58}, "Sr": {"effective_coordination_number": 5.84, "oxygen_bond_angstrom": 2.567, "share_of_its_oxygens_on_Si": 0.33, "share_of_its_oxygens_on_Hf": 0.92}}, "Si_O_Si_bridges": 40, "oxygens_on_one_Si": 15, "O_O_bonds": 0}, "structure_from_the_learned_potentials": {"cell_angstrom": [10.5, 10.5, 29.0], "elements": "Si Si O O O O O Si O O Si O O O Si O O O Si O O Si Si O O O O Si O O O O Si O Si O Si O Si O O O O O Si O Si Si Si O O Si Si O O O O O O Si O O O O O Si O Si Si O Si O O O O Hf O Hf Hf Hf O O O O O O Hf Hf Hf O O O Hf Hf Hf O O O O O Hf O O O O Hf Hf O O Hf O Hf O O O Hf Hf O O O Hf Hf O O Hf O Hf Hf O Hf O Hf O O O O O O O O O O O O Al O O Al O O Al Al O Sr O Sr O O Al O O O Al", "tags": "0001110101000000110010010001101100011110110111111000000001011011000101102221221221121121121221121121222211112222121212121211112221221111111122221111111111111111111", "positions_angstrom": [[7.484, 8.54, 6.377], [7.099, 0.85, 6.365], [1.597, 6.34, 6.034], [5.722, 0.523, 12.208], [4.981, 4.427, 12.153], [8.512, 0.114, 11.742], [4.735, 9.194, 9.043], [2.868, 1.238, 15.272], [6.748, 2.186, 5.499], [9.908, 2.532, 11.586], [2.865, 2.581, 6.502], [6.34, 3.605, 7.609], [8.898, 7.745, 6.423], [1.711, 3.65, 6.065], [1.023, 4.974, 6.676], [5.766, 0.5, 7.265], [2.759, 8.853, 10.493], [10.098, 6.512, 12.826], [5.43, 6.338, 6.14], [4.28, 2.982, 5.862], [6.927, 2.635, 11.414], [6.027, 9.98, 8.515], [9.657, 0.68, 8.195], [0.205, 8.771, 17.678], [5.428, 6.012, 7.755], [2.886, 7.628, 7.991], [1.308, 4.886, 8.278], [3.602, 5.093, 11.518], [1.095, 6.586, 10.582], [9.919, 5.189, 6.484], [6.607, 0.359, 9.786], [3.928, 6.636, 11.194], [6.574, 5.019, 8.392], [10.076, 2.051, 8.99], [5.82, 3.424, 6.068], [1.719, 2.514, 10.343], [5.835, 1.359, 10.891], [2.176, 5.116, 12.38], [3.312, 8.019, 11.795], [6.456, 7.503, 5.71], [4.426, 8.577, 12.772], [10.189, 4.502, 10.043], [7.07, 8.876, 7.925], [1.963, 7.692, 12.74], [6.486, 4.346, 11.496], [6.387, 4.76, 9.94], [1.079, 6.389, 12.207], [0.139, 10.412, 17.626], [8.648, 9.518, 10.648], [3.097, 2.569, 8.101], [2.08, 8.963, 5.905], [1.762, 10.338, 6.736], [2.645, 7.499, 6.386], [8.332, 1.097, 7.385], [2.472, 10.2, 8.179], [7.482, 9.965, 5.565], [10.321, 6.966, 8.435], [4.471, 1.948, 10.25], [4.007, 6.961, 5.697], [0.477, 5.76, 9.366], [3.597, 1.306, 13.859], [2.395, 1.121, 5.981], [9.355, 9.963, 9.281], [3.444, 4.344, 10.092], [0.201, 0.15, 7.065], [9.241, 6.435, 7.314], [7.943, 5.784, 8.005], [0.133, 2.921, 10.246], [3.154, 8.936, 8.913], [8.446, 8.017, 11.041], [3.169, 2.808, 9.687], [5.884, 4.93, 5.412], [5.554, 4.223, 21.571], [5.556, 7.724, 21.564], [8.082, 0.73, 21.765], [6.524, 8.004, 19.029], [8.079, 7.728, 21.762], [4.298, 0.723, 23.148], [2.67, 2.304, 18.299], [9.547, 4.226, 23.16], [2.828, 7.72, 21.755], [4.665, 7.437, 15.474], [6.282, 1.125, 17.84], [0.307, 0.736, 21.567], [10.138, 4.215, 15.465], [6.403, 8.79, 17.237], [4.299, 4.221, 23.154], [8.354, 5.386, 18.61], [9.978, 2.271, 15.342], [5.587, 2.475, 23.528], [2.926, 7.977, 17.391], [0.303, 4.223, 21.577], [9.548, 7.726, 23.149], [0.011, 7.555, 19.348], [0.562, 4.404, 19.466], [3.148, 2.469, 23.583], [1.504, 0.728, 17.97], [4.818, 6.846, 18.564], [0.339, 9.478, 23.511], [8.809, 1.698, 13.922], [1.716, 9.474, 22.044], [0.305, 7.722, 21.566], [2.832, 0.726, 21.758], [3.149, 9.471, 23.569], [6.788, 5.776, 19.869], [8.138, 1.921, 18.494], [5.451, 3.953, 19.484], [10.185, 0.201, 16.074], [8.398, 5.981, 23.582], [9.551, 0.727, 23.152], [5.558, 0.733, 21.569], [1.712, 2.473, 22.057], [6.773, 9.744, 19.944], [5.587, 9.474, 23.516], [9.296, 3.554, 18.941], [6.964, 5.976, 22.054], [4.008, 5.848, 16.741], [8.079, 4.227, 21.774], [9.592, 5.839, 20.112], [3.149, 5.976, 23.58], [4.498, 9.143, 16.652], [6.966, 9.478, 22.052], [8.29, 2.226, 16.551], [7.206, 7.656, 13.607], [5.792, 2.771, 16.377], [6.794, 2.383, 20.004], [4.296, 7.721, 23.144], [1.711, 5.971, 22.056], [8.4, 9.477, 23.58], [3.218, 8.044, 19.349], [0.338, 5.978, 23.528], [6.963, 2.477, 22.059], [3.826, 1.962, 16.481], [3.941, 4.284, 18.222], [5.54, 9.749, 14.834], [1.647, 2.767, 19.974], [1.703, 6.237, 19.776], [2.172, 5.83, 15.965], [4.401, 9.635, 18.919], [4.365, 2.066, 19.432], [8.4, 2.476, 23.588], [5.587, 5.975, 23.52], [0.339, 2.473, 23.531], [2.828, 4.222, 21.771], [5.527, 0.633, 19.567], [1.563, 8.988, 19.884], [1.366, 3.736, 17.663], [8.544, 1.785, 12.246], [8.402, 7.472, 18.601], [10.366, 5.876, 17.778], [0.777, 4.941, 16.512], [5.583, 8.125, 14.019], [2.92, 10.151, 15.748], [7.756, 10.316, 15.736], [7.598, 5.232, 12.184], [1.375, 8.239, 15.456], [1.467, 1.979, 15.22], [6.192, 1.796, 14.783], [5.199, 0.703, 13.832], [5.125, 4.547, 15.799], [9.382, 0.407, 18.553], [6.813, 3.99, 17.949], [8.308, 6.839, 12.498]]}, "structure_after_r2SCAN": {"cell_angstrom": [10.5, 10.5, 29.0], "elements": "Si Si O O O O O Si O O Si O O O Si O O O Si O O Si Si O O O O Si O O O O Si O Si O Si O Si O O O O O Si O Si Si Si O O Si Si O O O O O O Si O O O O O Si O Si Si O Si O O O O Hf O Hf Hf Hf O O O O O O Hf Hf Hf O O O Hf Hf Hf O O O O O Hf O O O O Hf Hf O O Hf O Hf O O O Hf Hf O O O Hf Hf O O Hf O Hf Hf O Hf O Hf O O O O O O O O O O O O Al O O Al O O Al Al O Sr O Sr O O Al O O O Al", "tags": "0001110101000000110010010001101100011110110111111000000001011011000101102221221221121121121221121121222211112222121212121211112221221111111122221111111111111111111", "positions_angstrom": [[7.484, 8.54, 6.377], [7.099, 0.85, 6.365], [1.597, 6.34, 6.034], [5.775, 0.559, 12.189], [5.008, 4.432, 12.137], [8.547, 0.104, 11.702], [4.735, 9.194, 9.043], [2.877, 1.408, 15.17], [6.748, 2.186, 5.499], [9.909, 2.526, 11.581], [2.865, 2.581, 6.502], [6.34, 3.605, 7.609], [8.898, 7.745, 6.423], [1.711, 3.65, 6.065], [1.023, 4.974, 6.676], [5.766, 0.5, 7.265], [2.752, 8.855, 10.486], [10.131, 6.499, 12.824], [5.43, 6.338, 6.14], [4.28, 2.982, 5.862], [6.936, 2.651, 11.36], [6.027, 9.98, 8.515], [9.657, 0.68, 8.195], [0.192, 8.993, 17.606], [5.428, 6.012, 7.755], [2.886, 7.628, 7.991], [1.308, 4.886, 8.278], [3.629, 5.1, 11.513], [1.112, 6.562, 10.583], [9.919, 5.189, 6.484], [6.592, 0.396, 9.752], [3.942, 6.642, 11.177], [6.574, 5.019, 8.392], [10.076, 2.051, 8.99], [5.82, 3.424, 6.068], [1.718, 2.532, 10.339], [5.837, 1.38, 10.86], [2.214, 5.117, 12.384], [3.335, 8.029, 11.783], [6.456, 7.503, 5.71], [4.463, 8.611, 12.721], [10.178, 4.497, 10.027], [7.07, 8.876, 7.925], [1.992, 7.695, 12.72], [6.514, 4.352, 11.49], [6.402, 4.782, 9.94], [1.114, 6.38, 12.214], [0.142, 10.635, 17.551], [8.754, 9.476, 10.659], [3.097, 2.569, 8.101], [2.08, 8.963, 5.905], [1.762, 10.338, 6.736], [2.645, 7.499, 6.386], [8.332, 1.097, 7.385], [2.472, 10.2, 8.179], [7.482, 9.965, 5.565], [10.321, 6.966, 8.435], [4.456, 1.948, 10.246], [4.007, 6.961, 5.697], [0.475, 5.755, 9.369], [3.629, 1.445, 13.762], [2.395, 1.121, 5.981], [9.38, 9.943, 9.261], [3.46, 4.354, 10.084], [0.201, 0.15, 7.065], [9.241, 6.435, 7.314], [7.943, 5.784, 8.005], [0.132, 2.924, 10.244], [3.154, 8.936, 8.913], [8.542, 7.979, 11.04], [3.168, 2.82, 9.686], [5.884, 4.93, 5.412], [5.548, 4.475, 21.47], [5.551, 7.975, 21.464], [8.076, 0.981, 21.664], [6.505, 8.215, 18.975], [8.073, 7.98, 21.661], [4.292, 0.975, 23.048], [2.664, 2.531, 18.214], [9.542, 4.477, 23.06], [2.822, 7.972, 21.655], [4.694, 7.589, 15.423], [6.29, 1.359, 17.744], [0.301, 0.988, 21.466], [10.154, 4.382, 15.302], [6.396, 8.982, 17.179], [4.293, 4.473, 23.053], [8.353, 5.63, 18.501], [9.979, 2.434, 15.22], [5.582, 2.727, 23.427], [2.902, 8.155, 17.305], [0.298, 4.475, 21.476], [9.542, 7.978, 23.048], [-0.01, 7.797, 19.281], [0.557, 4.641, 19.359], [3.142, 2.721, 23.482], [1.51, 0.944, 17.879], [4.803, 7.056, 18.468], [0.334, 9.73, 23.41], [8.765, 1.726, 13.884], [1.71, 9.726, 21.943], [0.3, 7.974, 21.466], [2.826, 0.978, 21.657], [3.143, 9.723, 23.468], [6.782, 6.014, 19.768], [8.148, 2.17, 18.414], [5.455, 4.193, 19.387], [10.193, 0.395, 15.998], [8.392, 6.233, 23.481], [9.545, 0.979, 23.051], [5.553, 0.985, 21.468], [1.706, 2.725, 21.956], [6.771, 9.987, 19.843], [5.582, 9.726, 23.415], [9.282, 3.798, 18.864], [6.958, 6.228, 21.953], [3.961, 6.034, 16.658], [8.073, 4.478, 21.673], [9.592, 6.076, 20.007], [3.144, 6.228, 23.479], [4.497, 9.298, 16.583], [6.961, 9.73, 21.952], [8.341, 2.448, 16.482], [7.23, 7.674, 13.56], [5.754, 2.991, 16.286], [6.79, 2.642, 19.903], [4.291, 7.972, 23.043], [1.706, 6.222, 21.955], [8.395, 9.728, 23.479], [3.191, 8.249, 19.269], [0.332, 6.23, 23.427], [6.958, 2.729, 21.958], [3.804, 2.164, 16.378], [3.924, 4.489, 18.129], [5.584, 9.879, 14.764], [1.659, 3.014, 19.873], [1.696, 6.483, 19.663], [2.133, 6.032, 15.859], [4.404, 9.831, 18.831], [4.377, 2.293, 19.317], [8.394, 2.728, 23.487], [5.582, 6.226, 23.42], [0.334, 2.725, 23.43], [2.822, 4.474, 21.67], [5.525, 0.859, 19.46], [1.562, 9.23, 19.78], [1.347, 3.941, 17.548], [8.533, 1.779, 12.213], [8.395, 7.712, 18.518], [10.333, 6.073, 17.648], [0.741, 5.128, 16.389], [5.638, 8.239, 13.981], [2.946, 10.328, 15.669], [7.735, 10.551, 15.783], [7.638, 5.213, 12.187], [1.338, 8.437, 15.422], [1.468, 2.128, 15.079], [6.18, 1.973, 14.726], [5.228, 0.837, 13.792], [5.07, 4.746, 15.687], [9.39, 0.649, 18.473], [6.8, 4.219, 17.838], [8.35, 6.816, 12.51]]}, "run_times": ["melt and quench of 2 cells with the learned potential PET-MAD, 64 runs (163 atoms): 3,071 to 5,896 s each on 4 vCPUs (AMD EPYC, Intel Xeon).", "r²SCAN relaxation, 128 runs (163 atoms): 116 to 960 s each on 16 vCPUs (AMD EPYC, Intel Xeon).", "HSE06 single point, 4 runs (163 atoms): 497 to 855 s each on 16 vCPUs (AMD EPYC, Intel Xeon)."]}